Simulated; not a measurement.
{"film": "amorphous Ga₂O₃", "defect": "one added H", "method": "Plane-wave PAW DFT in VASP 6.6.1, with the potentials In_d, Ga_d_GW, Zn, O and H, at 450 eV, in a periodic amorphous cell of about 72 metal atoms, made self-consistent at the one k-point (¼, ¼, ¼). Each run begins with a rough one in PBEsol, which in a charged cell gives a BRMIX warning, as it starts from neutral atoms. Every run is a single point at a structure that r²SCAN relaxed in our DFT code, in a cell that a learned potential had quenched. A defect's structure is a minimum from a search about one site. It needn't be the lowest there, nor its charge the stable one. The cell has one defect for about 100 O, and a uniform background cancels any charge. Its O are matched to the perfect film's by the least movement, which also names any vacant site, and a distance from the defect is from the nearest of that site and its H. r²SCAN and LAK are meta-GGAs, and HSE06 is a screened hybrid. A quadrupole coupling, as NMR sees it, is C_Q = eQV_zz/h, where V_zz is the largest principal value in size of the electric field gradient at the nucleus, with the atoms at rest and no spin. η is that tensor's asymmetry, from 0 to 1, and near 1 the sign of C_Q means little. Q is 2.85783 for ²H, −25.58 for ¹⁷O, 772 for ¹¹⁵In, 107 for ⁷¹Ga and 122 for ⁶⁷Zn, in mb (Pyykkö, Mol. Phys. 116, 1328, 2018), the last good to 8%. The cores are frozen, so their polarisation is left out. The atoms described are any H, any hydroxyl's O, the nearest metal to any H on metal and, where electrons are trapped, the nearby metal or pair of metals whose spheres gain most s electrons in r²SCAN. Beside an H, those must also match the metals that hold the electrons in our DFT code. If that leaves no O or no metal, the most changed one is added, which is that within 4 Å whose 1s level the defect moves most, up or down. In, Ga and Zn count as bonded to O within 2.65, 2.35 and 2.5 Å, and to H within 2.45, 2.2 and 2.25, and H to O within 1.3.", "film's_making": "The film is modelled by 8 cubic, periodic and stoichiometric cells of 180 atoms, with no surface and no hydrogen of their own. A learned potential cooled each from a melt, at 10 K/ps from 1,900 to 700 K, at no pressure. r²SCAN relaxed the cells to zero pressure, though a cube keeps a shear stress of about 1 GPa, and aged them: it put a vacancy (neutral, and +2) or a proton at each O, or a hydride beside each metal atom, relaxed, undid that and relaxed again, and kept any form that was over 0.04 eV lower with no O–O or metal–metal bond. A wider search can still find lower ones. A sputtered or ALD film isn't made so, and its structure may differ.", "known_errors": "Against PySCF's r²SCAN with all electrons in 11 small molecules, the gradients at In, Ga and Zn were on average 10 to 12% too small with the usual potentials, and 2 to 4% with semicore ones, which free the next s and p shells. With either they were about 4% too small at O, and 3% too large at H. In four cells of amorphous InGaZnO₄, semicore potentials raised In's by 10%, Ga's by 9% and Zn's by 4%. No value here is corrected for that. In five defects' cells with the usual potentials, a cutoff of 600 eV or four k-points moved an element's in r²SCAN by under 1% on average. No larger cell was tried, and no second code has repeated a film.", "lab_check": "Against seven measured couplings of Zn, Ga and O in crystalline oxides and hydroxides, r²SCAN's median miss was 20%, which misses our bar of 15%, LAK's 20% and HSE06's 18%. r²SCAN's were 20 to 26% too small at three Ga, 43% at the one Zn, and up to 17% too large at three O. With semicore potentials, which we tried afterwards, its median miss was 18%. We found none at In or H, or in a film.", "series": "Quadrupole couplings: added H atoms in amorphous Ga₂O₃", "cell": {"name": "cell 7, site 75", "atoms_with_no_defect": "Ga72 O108", "side_Å": 12.8, "film's_density_g/cm³": 5.26}, "charge": "−1", "hydrogen_is": "H on metal", "atoms_within_4_Å_of_the_defect_or_described_below,_by_their_numbers_in_this_cell,_xyz_in_Å": "H 180: 0.00 0.00 0.00; Ga 68: -1.37 -0.89 0.27; Ga 36: 1.25 0.54 -1.17; O 141: -2.05 0.86 -0.19; O 149: 2.21 -0.79 0.26; O 75: 1.61 1.83 0.41; O 99: 0.84 -1.02 -2.13; O 157: -0.60 -2.52 -0.45; Ga 55: 1.24 -2.29 -0.40; O 108: -1.24 -1.55 2.04; Ga 52: -1.40 1.73 -1.81; O 96: 0.47 1.93 -2.22; Ga 33: 0.90 2.33 1.96; Ga 26: 3.27 0.92 0.43; O 169: -1.81 0.18 -2.91; O 120: -0.31 1.41 3.11; O 156: 3.08 0.83 -1.46; O 109: -2.99 -1.96 -0.06; Ga 65: -0.48 -1.04 -3.41; Ga 15: 2.68 -1.40 2.00; O 86: 1.59 -2.97 1.39; O 72: 1.23 -1.21 3.24; O 78: -1.51 3.40 -0.78; Ga 11: 0.23 -2.91 2.65; Ga 30: -3.83 0.96 0.03", "about_this_form": ["This form came from a search for H on metal, which usually isn't the lowest at this charge: in r²SCAN a hydroxyl beside a metal–metal bond is often lower."], "nuclei": [{"nucleus": "²H of atom 180", "is": "an H on metal", "neighbours_(and_how_many_O_each_metal_has)": "Ga at 1.65 Å (4 O), Ga at 1.80 Å (5 O); nearest O at 2.23 and 2.36 Å", "C_Q_MHz": {"r²SCAN": 0.082, "LAK": 0.085, "HSE06": 0.085}, "η": {"r²SCAN": 0.04, "LAK": 0.03, "HSE06": 0.05}}, {"nucleus": "¹⁷O of atom 157", "is": "the most changed O within 4 Å", "neighbours_(and_how_many_O_each_metal_has)": "Ga at 1.85 Å (5 O), Ga at 1.90 Å (5 O), Ga at 1.94 Å (4 O)", "from_the_defect_Å": 2.62, "in_the_perfect_film": "Ga at 1.84 Å (4 O), Ga at 1.87 Å (4 O), Ga at 1.94 Å (4 O)", "moved_from_there_Å": 1.89, "in_the_perfect_film_in_r²SCAN": {"C_Q_MHz": 6.92, "η": 0.23}, "C_Q_MHz": {"r²SCAN": 4.95, "LAK": 4.7, "HSE06": 5.09}, "η": {"r²SCAN": 0.65, "LAK": 0.64, "HSE06": 0.67}}, {"nucleus": "⁷¹Ga of atom 68", "is": "the nearest metal to an H on metal", "neighbours": "O at 1.89, 1.94, 1.94 and 1.97 Å; H at 1.65 Å; nearest metal Ga at 2.79 Å", "from_the_defect_Å": 1.65, "in_the_perfect_film": "O at 1.82, 1.84, 1.84 and 1.89 Å; nearest metal Ga at 3.04 Å", "moved_from_there_Å": 0.18, "in_the_perfect_film_in_r²SCAN": {"C_Q_MHz": -11.0, "η": 0.85}, "C_Q_MHz": {"r²SCAN": 15.9, "LAK": 15.9, "HSE06": 16.3}, "η": {"r²SCAN": 0.83, "LAK": 0.83, "HSE06": 0.84}}], "other_atoms_within_4_Å": {"columns": "the atom (and its neighbours), its distance from the defect in Å, C_Q in MHz in the perfect film in r²SCAN, the same here in r²SCAN, LAK and HSE06, and η here in r²SCAN", "rows": ["Ga 36 (5 O and 1 H, was 4 O) 1.80 15.6 -11.3 -11.3 -11.7 0.82", "O 141 (Ga3) 2.23 5.71 5.08 4.74 5.25 0.04", "O 149 (Ga4, was Ga3) 2.36 3.66 5.22 4.89 5.43 0.52", "O 75 (Ga3, was Ga2) 2.47 4.99 -4.88 -4.61 -5.04 0.96", "O 99 (Ga3) 2.50 5.68 5.83 5.51 5.96 0.74", "Ga 55 (5 O, was 4 O) 2.63 15.2 12.9 13.1 13.3 0.83", "O 108 (Ga3) 2.84 5.14 5.18 4.93 5.33 0.57", "Ga 52 (5 O) 2.87 13.3 7.8 7.7 8.1 0.69", "O 96 (Ga3) 2.98 7.38 6.93 6.55 7.12 0.71", "Ga 33 (4 O) 3.18 24.8 -23.8 -23.8 -24.9 0.89", "Ga 26 (5 O) 3.42 18.3 18.0 18.2 18.7 0.86", "O 169 (Ga3) 3.43 5.02 4.96 4.60 5.16 0.51", "O 120 (Ga3) 3.43 3.55 4.04 3.79 4.17 0.31", "O 156 (Ga3) 3.51 6.16 6.38 6.01 6.58 0.41", "O 109 (Ga3) 3.57 5.99 4.78 4.45 4.97 0.24", "Ga 65 (4 O) 3.59 20.3 -19.8 -20.0 -20.7 0.82", "Ga 15 (5 O) 3.62 15.8 19.8 20.0 20.3 0.63", "O 86 (Ga3) 3.64 4.22 3.36 3.16 3.46 0.36", "O 72 (Ga3) 3.67 5.31 5.23 4.87 5.43 0.34", "O 78 (Ga3) 3.80 -5.11 -5.01 -4.75 -5.16 0.99", "Ga 11 (6 O) 3.94 -22.6 -20.9 -21.2 -21.7 0.81", "Ga 30 (4 O) 3.95 16.8 20.2 20.2 20.9 0.93"]}, "run_times": ["r²SCAN ground state, with core levels and field gradients, in VASP, 2 runs (180 to 181 atoms): 648 to 1,113 s each on 16 vCPUs (AMD EPYC, Intel Xeon).", "LAK ground state, with core levels and field gradients, in VASP (181 atoms): 720 s on 16 vCPUs (Intel Xeon).", "HSE06 ground state, with core levels and field gradients, in VASP (181 atoms): 3,805 s on 16 vCPUs (AMD EPYC)."]}